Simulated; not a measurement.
{"formula": "La3Ni6P5", "space_group": "Pmmn", "property": "orbital make-up of the electronic states", "method": {"name": "r²SCAN, with Löwdin's projections of the states", "program": "our DFT code", "known_error": "In our tests on 61 crystals, our DFT code and VASP agreed within 0.05 eV on a centre and 1 point on a share nine times in ten, but another choice of orbitals often changes a share by 10 to 60% of itself, and typically moves a centre by 0.1 eV, or by 0.3 for an early metal's d and 0.7 for a metal's p."}, "notes": ["Our DFT code projects the states on free atoms' orbitals, made orthogonal by Löwdin's method, and our own script averages over energy, so counts and shares are approximate.", "A shell's centre is the mean energy of the middle 80% of its filled states, over all its element's atoms, and its marks are the means around their 10% and 90% points. Its count includes its share of the bonds, so a formally empty shell has one too.", "Energies are from the Fermi level, and states are counted down to −12 eV, or −17 for La 5d and P 3p. A shell may have gaps between its marks, so its centre is a mean and needn't be a level. Weight in a distant band can pull a mark far out, and the centre too.", "Densities of states are of both spins, and are converged to about 5%, except beside narrow peaks and in dips. Those at the Fermi level are averaged over about 0.1 eV, so beside a steep edge they take in its tail.", "The rest of the states lies in shells that aren't named, such as most elements' outer s, or in no orbital, as between the atoms. Most metals' empty p shells aren't projected on, so their neighbours' counts and shares take in part of that weight.", "The d shell of La is wide enough to take in part of the neighbours' states, so its weight in the filled states and at the Fermi level can be too high.", "The f shell of La is empty in the free atom, so its count is mixed in from other states, and its weight in the filled states and at the Fermi level depends much on the projection."], "values": {"filled_shells": {"La 5d": {"electrons_per_atom": 2.4, "centre_eV": null, "lower_mark_eV": null, "upper_mark_eV": -0.4}, "La 4f": {"electrons_per_atom": 0.2, "centre_eV": -2.09, "lower_mark_eV": -5.7, "upper_mark_eV": -0.3}, "Ni 3d": {"electrons_per_atom": 8.9, "centre_eV": -2.06, "lower_mark_eV": -4.0, "upper_mark_eV": -0.7}, "P 3p": {"electrons_per_atom": 3.8, "centre_eV": -4.04, "lower_mark_eV": -6.0, "upper_mark_eV": -1.0}}, "states_at_the_fermi_level_per_eV_per_atom": 0.67, "mean_states_per_eV_per_atom_in_ranges_from_the_fermi_level": {"−1.5 to 0 eV": 0.97, "−0.3 to 0 eV": 0.78, "0 to 0.3 eV": 0.48, "0 to 1.5 eV": 0.37}, "shares_at_the_fermi_level_percent": {"Ni 3d": 52, "P 3p": 22, "La 5d": 17, "La 4f": 3, "the rest": 6}, "states_at_the_fermi_level_per_eV_per_atom_of_its_element": {"La 5d": 0.52, "La 4f": 0.093, "Ni 3d": 0.8, "P 3p": 0.42}}, "structure": {"origin_choice": 2, "cell": {"a": 3.889, "b": 11.83, "c": 9.712}, "sites": [["La", "2a", 0.25, 0.25, 0.25], ["La", "4e", 0.25, 0.5932, 0.2438], ["Ni", "2b", 0.25, 0.75, -0.0008], ["Ni", "2b", 0.25, 0.75, 0.5148], ["Ni", "4e", 0.25, 0.0765, 0.4918], ["Ni", "4e", 0.25, 0.5649, 0.8879], ["P", "2a", 0.25, 0.25, 0.5998], ["P", "4e", 0.25, 0.1106, 0.9987], ["P", "4e", 0.25, 0.5777, 0.636]], "relaxed_in": "r²SCAN", "starting_structure": "a calculated one from the Alexandria database"}, "ground_state": {"method": "r²SCAN", "program": "our DFT code", "energy_above_hull_meV_per_atom": 87, "magnetic_order": "none"}, "notes_on_the_results": {"notes": ["Part of La 5d lies far down, among the s bands, which pull its lower mark down to −9.5 eV, and can pull its centre too, which comes out at −3.23 eV, so neither is given as a value.", "Within 1.5 eV of the Fermi level the density of states, per eV and atom and averaged over about 0.1 eV, is highest (1.96) at the lower end of that range. Within 1.5 eV of the Fermi level it is lowest (0.22) at +1.00 eV."]}, "run_times": {"this_property": ["Our DFT code, r²SCAN single point with density of states (28 atoms, 108 k-points, 714-point k-mesh for the density of states): 2.6 min on 16 vCPUs (Intel Xeon)."]}}